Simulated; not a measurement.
{"formula": "Mn3InN", "space_group": "Pm-3m", "property": "relaxed structure and formation energy", "method": {"name": "r²SCAN", "program": "dft", "known_error": "On magnetic metals in our tests, it missed measured formation enthalpies by 0.08 eV per atom and volumes by 2% on average. Its competing phases and elements may have used any of our builds. Put on one zero, their energies agreed within 0.13 meV per atom in nine of ten, but about one magnetic run in fifty ended in another state."}, "notes": ["A learned potential took the relaxation's first steps, and DFT finished it. No distortion of lower symmetry was looked for, except any that an order of spins or orbitals brings, so the crystal may be unstable against one.", "The hull is built from a list of measured and predicted phases of these elements, in the same method. Most of those were relaxed by a learned potential and then loosely by DFT, which in a few left the potential's cell as it was.", "In our tests the cohesive energies of 22 transition metals missed by 0.4 eV per atom on average, and a compound carries its elements' errors in proportion.", "The states at the Fermi level are averaged over about 0.1 eV.", "Our list of phases has no other structure of this formula, so none was compared.", "r²SCAN can give a metal moments that are too large, or that the real one lacks, and can choose the wrong order.", "r²SCAN's large moments on Mn made several metals' volumes over 5% too large in our tests."], "caution": "Some of these results are doubtful; see the notes after them.", "structure": {"cell": {"a": 4.097}, "sites": [["Mn", "3c", 0, 0.5, 0.5], ["In", "1a", 0, 0, 0], ["N", "1b", 0.5, 0.5, 0.5]], "relaxed_in": "r²SCAN", "before_relaxation": {"source": "a calculated one, made by putting other elements into a structure from the Materials Project or the Crystallography Open Database and relaxing it with the learned potential PET-OMat", "space_group": "Pm-3m", "cell": {"a": 3.955}, "sites": [["Mn", "3c", 0, 0.5, 0.5], ["In", "1a", 0, 0, 0], ["N", "1b", 0.5, 0.5, 0.5]]}}, "values": {"formation_energy_eV_per_atom": -0.336, "energy_above_hull_meV_per_atom": 0, "cohesive_energy_eV_per_atom": 3.71, "band_gap_eV": 0.0, "states_at_fermi_level_per_eV_per_atom": 0.52, "unenhanced_sommerfeld_coefficient_mJ_per_K2_per_mol_of_atoms": 1.23, "density_g_per_cm3": 7.09, "volume_Å3_per_atom": 13.75, "magnetic_order": "ferrimagnetic", "kind_of_order_is_decided_in_this_method": true, "net_moment_μB_per_formula_unit": 3.51, "dimensions_of_bonding": 3, "is_polar": false, "nearest_neighbours_Å": {"Mn–N": 2.05, "Mn–In": 2.9}, "neighbours": {"Mn": "2 N at 2.05 Å (180° apart), 8 Mn at 2.90 Å and 4 In at 2.90 Å", "In": "12 Mn at 2.90 Å [cuboctahedron]", "N": "6 Mn at 2.05 Å [NMn₆ octahedron]"}, "lowest_mixture_of_other_formulas": [{"formula": "Mn2In3", "space_group": "P-3m1", "share_of_atoms": 0.333, "formation_energy_eV_per_atom": -0.052, "structure_is_by_analogy": true}, {"formula": "Mn3N2", "space_group": "I4/mmm", "share_of_atoms": 0.333, "formation_energy_eV_per_atom": -0.585, "structure_is_from": "the Materials Project"}, {"formula": "Mn4N", "space_group": "Pm-3m", "share_of_atoms": 0.333, "formation_energy_eV_per_atom": -0.31, "structure_is_from": "the Materials Project"}], "energy_above_that_mixture_meV_per_atom": -21}, "measured": ["Measured: saturation moment per atom 0.618 μB (perovskite, ferromagnetic, per Mn atom)."], "notes_on_the_results": {"notes": ["The formation energy is relative to antiferromagnetic δ-Mn (lower in r²SCAN than its usual form), tetragonal In and N₂ molecules.", "The relaxed crystal is itself among the listed phases, one built by analogy.", "A non-collinear magnetic order, of which none was calculated, is likely to be lower."]}, "run_times": {"relaxation_and_ground_state": ["r²SCAN single point, 2 runs (5 atoms, spin-polarised): 3 s (128 k-points) and 13 s (1,372 k-points) on 4 vCPUs.", "r²SCAN relaxation (5 atoms, 686 k-points, spin-polarised, 12 steps): 14 s on 4 vCPUs (Intel Xeon 6975P-C).", "r²SCAN single point, 8 runs (spin-polarised): from 4 s (5 atoms, 686 k-points, light settings) to 18 s (10 atoms, 432 k-points, light settings) on 4 vCPUs (AMD EPYC), summing to 87 s.", "r²SCAN single point (10 atoms, 9×9×9 k-mesh, spin-polarised): 8 s on 16 vCPUs (AMD EPYC).", "r²SCAN relaxation, 4 runs (spin-polarised): from 8 s (5 atoms, 1,296 k-points, 4 steps) to 12 s (10 atoms, 294 k-points, 6 steps) on 16 vCPUs (AMD EPYC), summing to 39 s.", "r²SCAN single point with band energies (5 atoms, 1,296 k-points, bands at 283 k-points, spin-polarised): 9 s on 16 vCPUs (AMD EPYC).", "Together these used 23 vCPU-minutes."]}}